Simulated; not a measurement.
{"formula": "MgGeF6", "space_group": "R-3", "property": "dielectric response", "method": {"name": "r²SCAN perturbation theory, at 0 K", "program": "dft", "known_error": "In our tests against measurements, in r²SCAN, electronic permittivities of main-group and closed-shell compounds were typically 4% too high (65 crystals), and static ones under 20 were 4% off (85, mostly measured at room temperature)."}, "notes": ["The indices and the reflectance, at normal incidence, hold well below the gap and above the vibrations, and the polarisability is by Clausius and Mossotti's relation. A single permittivity is a mean over directions, and the single index and the reflectance follow from the mean electronic permittivity. The principal indices are listed lowest first, and the birefringence is their spread.", "Tensors have x along a and y in the plane of a and b, and a Born tensor is that of the atom at its site's listed position, with a row for each direction of the field.", "The listed frequencies are harmonic, at Γ and transverse, with each degenerate set given once. Stability away from Γ wasn't calculated.", "The remaining notes are on the crystal's structure and ground state.", "The gap of a halide in r²SCAN is typically 25 to 35% too narrow, by our tests."], "structure": {"cell": {"a": 5.01, "c": 13.119}, "sites": [["Mg", "3a", 0, 0, 0], ["Ge", "3b", 0, 0, 0.5], ["F", "18f", 0.0183, 0.4027, 0.2458]], "relaxed_in": "r²SCAN", "starting_structure": "a calculated one, made by putting other elements into a structure from the Materials Project or the Crystallography Open Database and relaxing it with the learned potential PET-OMat"}, "values": {"static_permittivity": 4.7, "electronic_permittivity": 2.0, "ionic_permittivity": 2.71, "refractive_index": 1.41, "principal_refractive_indices": [1.413, 1.413, 1.415], "birefringence": 0.002, "reflectance_below_the_gap": 0.029, "electronic_polarisability_Å3_per_formula_unit": 5.67, "static_permittivity_tensor": [[4.58, 0, 0], [0, 4.58, 0], [0, 0, 4.95]], "electronic_permittivity_tensor": [[2.0, 0, 0], [0, 2.0, 0], [0, 0, 2.0]], "born_charges_e": [{"site": "Mg", "mean": 2.2, "tensor": [[2.17, -0.18, 0], [0.18, 2.17, 0], [0, 0, 2.26]]}, {"site": "Ge", "mean": 3.6, "tensor": [[3.6, 0.12, 0], [-0.12, 3.6, 0], [0, 0, 3.6]]}, {"site": "F", "mean": -0.97, "tensor": [[-1.02, -0.24, 0.32], [-0.26, -0.9, 0.26], [0.32, 0.24, -0.98]]}], "infrared_active_frequencies_cm-1": [210, 231, 277, 280, 403, 405, 618, 621], "permittivity_that_each_adds": [0.13, 0.2, 1.03, 0.58, 0.25, 0.02, 0.18, 0.31], "other_optical_frequencies_cm-1": [119, 179, 331, 344, 497, 673], "highest_polar_longitudinal_frequency_cm-1": 715}, "ground_state": {"method": "r²SCAN", "program": "dft", "energy_above_hull_meV_per_atom": 0, "magnetic_order": "none"}, "notes_on_the_results": {"notes": ["Of the 2.71 that the ions add to the mean permittivity, 1.03 comes from the vibration at 277 cm⁻¹ (kinetic energy 46% F, 35% Mg and 19% Ge), 0.58 from that at 280 cm⁻¹ (69% F, 19% Ge and 13% Mg) and 0.31 from that at 621 cm⁻¹ (81% F and 17% Ge). The lowest vibration that adds 0.1 or more is at 210 cm⁻¹ (96% F), and adds 0.13. The polar vibrations' mean frequency, weighted by what each adds and taken over inverse squares, is 298 cm⁻¹.", "The lowest optical vibration's kinetic energy is 100% F, and the highest one's 100% F.", "The structure's symmetry forbids piezoelectricity."]}, "run_times": {"this_property": ["r²SCAN DFPT Γ-point phonons, permittivity and Born charges with their ground state (8 atoms, 98 k-points, further k-points of its own for the field's response): 11 s on 16 vCPUs (AMD EPYC)."]}}